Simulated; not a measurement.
{"formula": "Mg3Au6In", "space_group": "P2_1/m", "property": "Bader charges", "method": {"name": "r²SCAN, with Bader's analysis of the density", "program": "our DFT code", "known_error": "In our tests on over 100 crystals, our DFT code's and VASP's mean charges of an element differed by 0.01 e in the median, and by about 0.3 e at most, in perchlorates, where our DFT code's match a calculation with all the electrons."}, "notes": ["Sites are numbered by element in the order of the structure's list, and are given only where an element's atoms differ by 0.05 e or more.", "A Bader charge is not an oxidation state: in a salt it's usually smaller, and in an alloy it also counts how the atoms share the space.", "Our own script averages the atoms' charges, and gives any maximum of the density on a bond between two like atoms of a non-metal or metalloid to those atoms.", "Electrons between the atoms, as in an electride, count as an atom's unless the density has a maximum there.", "The values leave out spin–orbit coupling."], "structure": {"cell": {"a": 7.911, "b": 4.744, "c": 10.171, "beta": 109.92}, "sites": [["Mg", "2e", 0.0467, 0.25, 0.3797], ["Mg", "2e", 0.2692, 0.25, 0.9837], ["Mg", "2e", 0.8561, 0.25, 0.7885], ["Au", "2e", 0.1405, 0.25, 0.6833], ["Au", "2e", 0.3511, 0.25, 0.2772], ["Au", "2e", 0.5595, 0.25, 0.8791], ["Au", "2e", 0.6698, 0.25, 0.1735], ["Au", "2e", 0.7666, 0.25, 0.4887], ["Au", "2e", 0.9746, 0.25, 0.0801], ["In", "2e", 0.4468, 0.25, 0.5881]], "relaxed_in": "r²SCAN", "starting_structure": "a calculated one from the Alexandria database"}, "values": {"mean_charges_e": {"Mg": 1.64, "Au": -0.92, "In": 0.64}, "charges_of_unlike_sites_e": {"Au1": -1.07, "Au2": -1.0, "Au3": -0.78, "Au4": -0.47, "Au5": -1.02, "Au6": -1.21}, "mean_basin_volumes_Å3": {"Mg": 5.7, "Au": 24.2, "In": 17.2}}, "ground_state": {"method": "r²SCAN", "program": "our DFT code", "energy_above_hull_meV_per_atom": 25, "magnetic_order": "none"}, "run_times": {"this_property": ["Our DFT code, r²SCAN single point with Bader charges (20 atoms, 270 k-points): 46 s on 16 vCPUs (Intel Xeon)."]}}